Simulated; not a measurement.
{"formula": "Ca2CuAu4Si3", "space_group": "P-4m2", "property": "orbital make-up of the electronic states", "method": {"name": "r²SCAN, with Löwdin's projections of the states", "program": "our DFT code", "known_error": "In our tests on 61 crystals, our DFT code and VASP agreed within 0.05 eV on a centre and 1 point on a share nine times in ten, but another choice of orbitals often changes a share by 10 to 60% of itself, and typically moves a centre by 0.1 eV, or by 0.3 for an early metal's d and 0.7 for a metal's p."}, "notes": ["Our DFT code projects the states on free atoms' orbitals, made orthogonal by Löwdin's method, and our own script averages over energy, so counts and shares are approximate.", "A shell's centre is the mean energy of the middle 80% of its filled states, over all its element's atoms, and its marks are the means around their 10% and 90% points. Its count includes its share of the bonds, so a formally empty shell has one too.", "Energies are from the Fermi level, and states are counted down to −12 eV, or −17 for Si 3p. A shell may have gaps between its marks, so its centre is a mean and needn't be a level. Weight in a distant band can pull a mark far out, and the centre too.", "Densities of states are of both spins, and are converged to about 5%, except beside narrow peaks and in dips. Those at the Fermi level are averaged over about 0.1 eV, so beside a steep edge they take in its tail.", "The rest of the states lies in shells that aren't named, such as most elements' outer s, or in no orbital, as between the atoms. Most metals' empty p shells aren't projected on, so their neighbours' counts and shares take in part of that weight.", "The empty d shell of Ca is projected on for the shares, and not for the counts.", "The d shell of Ca is wide enough to take in part of the neighbours' states, so its weight at the Fermi level can be too high.", "These states are calculated without spin–orbit coupling, which would split Au 5d."], "structure": {"cell": {"a": 4.318, "c": 10.121}, "sites": [["Ca", "2g", 0, 0.5, 0.2472], ["Cu", "1a", 0, 0, 0], ["Au", "1c", 0.5, 0.5, 0.5], ["Au", "1d", 0, 0, 0.5], ["Au", "2g", 0, 0.5, 0.8713], ["Si", "1b", 0.5, 0.5, 0], ["Si", "2g", 0, 0.5, 0.6344]], "relaxed_in": "r²SCAN", "starting_structure": "a calculated one from the Alexandria database"}, "values": {"filled_shells": {"Cu 3d": {"electrons_per_atom": 9.8, "centre_eV": -2.64, "lower_mark_eV": -4.4, "upper_mark_eV": -1.9}, "Au 5d": {"electrons_per_atom": 9.6, "centre_eV": -5.62, "lower_mark_eV": -6.9, "upper_mark_eV": -3.6}, "Si 3p": {"electrons_per_atom": 3.4, "centre_eV": -3.56, "lower_mark_eV": -7.0, "upper_mark_eV": -0.6}}, "states_at_the_fermi_level_per_eV_per_atom": 0.3, "mean_states_per_eV_per_atom_in_ranges_from_the_fermi_level": {"−1.5 to 0 eV": 0.4, "−0.3 to 0 eV": 0.33, "0 to 0.3 eV": 0.31, "0 to 1.5 eV": 0.31}, "shares_at_the_fermi_level_percent": {"Si 3p": 43, "Ca 3d": 18, "Au 5d": 14, "Cu 3d": 3, "the rest": 22}, "states_at_the_fermi_level_per_eV_per_atom_of_its_element": {"Ca 3d": 0.27, "Cu 3d": 0.082, "Au 5d": 0.1, "Si 3p": 0.42}}, "ground_state": {"method": "r²SCAN", "program": "our DFT code", "energy_above_hull_meV_per_atom": 41, "magnetic_order": "none"}, "notes_on_the_results": {"notes": ["Within 1.5 eV of the Fermi level the density of states, per eV and atom and averaged over about 0.1 eV, is highest (0.47) at the lower end of that range. Within 1.5 eV of the Fermi level it is lowest (0.28) at +1.25 eV."]}, "run_times": {"this_property": ["Our DFT code, r²SCAN single point with density of states, 2 runs (10 atoms, 256 k-points, 1,575-point k-mesh for the density of states): 26 to 27 s each on 16 vCPUs (AMD EPYC).", "Of these, the runs added for the analysis of the shells (methods run: r²SCAN) used 7.2 vCPU-minutes.", "Of these, the runs added for the analysis of the Fermi level (methods run: r²SCAN) used 6.9 vCPU-minutes.", "A calculation may also rest on runs that weren't added for it."]}}